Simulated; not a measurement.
{"formula": "Ti2WO6", "space_group": "C2/m", "property": "magnetic ordering temperature, exchange couplings and magnons", "method": {"name": "r²SCAN+U (U = 1.4 eV on Ti and 3 eV on W) fit to collinear orders' energies, with a classical Monte Carlo", "program": "The DFT code and UppASD 6.0.2", "known_error": "On oxides and fluorides with a U it was mostly too low, and came within a quarter of the measured ordering temperature for 7 of 9 in our first test but only 1 of 11 in a second, where it gave 0.1 to 2 times the measured one, and it was far too high for a ferromagnetic iodide."}, "notes": ["The couplings are from the energies of collinear orders, with the relaxed crystal held. 26 runs were made, in cells of up to 36 atoms. The k-meshes have 56 to 120 points.", "The Curie–Weiss temperature is much rougher than an ordering temperature, and can have the wrong sign where couplings compete.", "A coupling's neighbours are the number of such pairs that an atom of its first site has, on average.", "With the same couplings, quantum spins S would have mean-field and Curie–Weiss temperatures (S + 1)/S times as large as these classical ones.", "With a U the couplings and magnons may still be too strong. Classical spins order too low, which can hide that in the temperature.", "The values leave out spin–orbit coupling.", "The remaining notes are on the crystal's structure and ground state.", "The gap in r²SCAN+U may be too narrow, but a U on Mo or W can also open a gap in a crystal that is really a metal.", "The magnetic orders were compared without spin–orbit coupling, which is strong on W, and can change which is lowest.", "r²SCAN+U can choose the wrong magnetic order, or give one to a crystal that really has none.", "With a U, an order of the d orbitals can distort a crystal far more than it really does."], "caution": "Some of these results are doubtful; see the notes after them.", "values": {"curie_temperature_K": 24, "mean_field_temperature_K": 44, "curie_weiss_temperature_K": 44, "model_keeps_the_order": true, "magnon_bandwidth_meV": 26, "spin_wave_stiffness_meV_Å2": 20, "exchange_stiffness_pJ_per_m": 0.17, "mean_spins_with_what_they_induce_μB": {"W": 2.0}, "chief_couplings": [{"pair": "W–W", "distance_Å": 4.42, "neighbours": 2, "J_meV": 4.1}, {"pair": "W–W", "distance_Å": 5.0, "neighbours": 4, "J_meV": 0.9}, {"pair": "W–W", "distance_Å": 5.03, "neighbours": 2, "J_meV": 1.39}, {"pair": "W–W", "distance_Å": 6.65, "neighbours": 2, "J_meV": -1.17}, {"pair": "W–W", "distance_Å": 6.65, "neighbours": 4, "J_meV": 0.29}, {"pair": "W–W", "distance_Å": 6.7, "neighbours": 4, "J_meV": -0.67}, {"pair": "W–W", "distance_Å": 6.74, "neighbours": 2, "J_meV": 0.55}, {"pair": "W–W", "distance_Å": 8.69, "neighbours": 4, "J_meV": -0.1}]}, "structure": {"cell": {"a": 5.029, "b": 8.639, "c": 4.423, "beta": 90.74}, "sites": [["Ti", "4g", 0, 0.3354, 0], ["W", "2c", 0, 0, 0.5], ["O", "4i", 0.3442, 0, 0.2352], ["O", "8j", 0.166, 0.1675, 0.7626]], "relaxed_in": "r²SCAN+U (U = 1.4 eV on Ti and 3 eV on W)", "starting_structure": "a calculated one from the Alexandria database"}, "ground_state": {"method": "r²SCAN+U", "program": "dft", "energy_above_hull_meV_per_atom": 56, "magnetic_order": "ferromagnetic"}, "notes_on_the_results": {"notes": ["They are fitted to E = −Σ J e·e over pairs of unit vectors, so a positive J favours parallel spins. There are 10 couplings, out to 8.8 Å, which take in those of longer bonds. Of the couplings, 2 are too small to tell from none, and taken as none. The fit misses the energies by 0.06 meV per spin, where those energies span 12 meV per spin.", "All of one atom's couplings add up to: W +11.5 meV.", "In the model this order is stable against every small turn, so no spiral, canting or other order lies lower.", "Couplings that oppose this order cancel 32% of those that favour it. The Monte Carlo's figure is sensitive to errors in that share.", "The magnons are from linear spin-wave theory without anisotropy. Their stiffness is the geometric mean of three principal values that run from 8.4 to 60 meV Å².", "The remaining notes are on the crystal's structure and ground state.", "The crystal's structure is within 0.1 Å of space group P-31m.", "The crystal's relaxation began in space group P-31m with 9 atoms in the primitive cell, and didn't keep that symmetry.", "The gap depends on the magnetic order: on the k-points of the final runs in r²SCAN+U, an order with opposed spins at +1.7 meV per W has a gap about 0.5 eV wider than the given order's."]}, "run_times": {"this_property": ["r²SCAN+U single point, 26 runs (spin-polarised): from 11 s (18 atoms, 96 k-points) to 37 s (36 atoms, 60 k-points) on 16 vCPUs (AMD EPYC), summing to 11 min.", "UppASD, classical Heisenberg Monte Carlo temperature scan with the model's ground state and spin waves (1 spin and 12 couplings per cell, supercells of some thousands of spins): 36 s on 16 vCPUs (AMD EPYC).", "Together these used 3.0 vCPU-hours."]}}